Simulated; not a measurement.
{"stack_from_the_bottom_up": "Al3Ti(112) | about 3 O atoms per nm² | Al3Ti(112)", "subject": "The electrical resistance and the adhesion of a join that holds foreign atoms, such as an etch, a precursor or the air leaves, as at the floor of a via in a chip's wiring.", "series": ["Conductors on both sides of about 3 O atoms per nm² (what changes is the conductor)", "O between two crystals of Al3Ti(112) (what changes is its amount)"], "method": {"structure": "Plane-wave PAW r²SCAN in our DFT code, at 0 K, with a smooth cutoff centred on 540 eV and no spin–orbit coupling. The slab has 122 atoms and 82 Å², with vacuum beyond it and a dipole correction. Its crystals share one plane lattice, at which each bulk was relaxed along the normal. Each lead's outer planes keep that bulk's spacing, and the upper ones move as one block. The rest was relaxed with 10 k-points in the plane and 0.2 eV of Gaussian smearing, without spin.", "search": "The learned potentials PET-MAD-XS and PET-MAD proposed forms, in 990 relaxations and short anneals. Those varied each crystal's translation and twin, the foreign atoms' places, those of a compound's unlike atoms, and the number of each lead's atoms at its face (by whole formula units), which come from or go to its bulk. 3 of 4 independent searches ended within 0.01 J/m² of PET-MAD's lowest. r²SCAN relaxed 12 forms, and the lowest that kept both leads' crystals whole is given, whose start PET-MAD had put 0.01 J/m² over its own. The faces, their orientation and the repeat were chosen, and the foreign atoms were kept at the join and from forming a gas's molecules, so their loss wasn't tried.", "resistance": "Landauer transmission at zero bias between two semi-infinite perfect crystals, from plane-wave PAW DFT in our DFT code, in r²SCAN, PBEsol and LAK (the meta-GGA of Lebeda, Aschebrock and Kümmel), all on one structure. The junction's potential comes from a slab of 242 atoms, with about 15 Å or more of each crystal, k-points that span 38 Å or more, a Gaussian smearing of 0.1 eV and no search for lower electronic states. Each crystal's potential comes from a bulk run of its own. The plane waves fade out smoothly around 540 eV in r²SCAN, 510 eV in PBEsol and 570 eV in LAK. The conductance per area, G, is averaged over the electrons' energies at 300 K, with the atoms at rest, and is summed over 72 inequivalent k-points in r²SCAN, on a fixed mesh of 14×10. With G₁ and G₂ the perfect crystals' ballistic conductances, the specific resistance is 1/G − (1/G₁ + 1/G₂)/2, a formula that takes the arriving electrons' directions to be randomised. 1 fΩ m² is 10⁻¹⁵ Ω m².", "adhesion": "The work of separation is the least that was found for a cut at the join, with the foreign atoms free to take any place on either face, so a fast crack may need more. The leads' atoms only relax after each such move, though that can rebuild a face. None comes from or goes to the bulk on parting, so the faces keep any vacancies of the join. The potentials relaxed 877 partings, and r²SCAN their best 6. Those came from two independent searches, whose works agreed within 0.01 J/m². They tried other places for the foreign atoms only in cuts that ran among them or within about a plane of the nearest, though then from any depth, and only relaxed the other cuts. Each half keeps the stack's plane lattice, and was shaken and relaxed by r²SCAN, with no other search for reconstructions. The energies are single points with 22 k-points and 0.15 eV of smearing, extrapolated to none, each with a search for lower electronic states, which tries other magnetic orders in r²SCAN only. PBEsol and RPBE use r²SCAN's structures, scaled evenly to their own mean volume of the two leads."}, "checks_and_errors": {"resistance": "This method missed its lab check. On sharp joins of 27 pairs of elemental metals, the main method differed from the resistances measured in cold, mostly sputtered multilayers by a factor of 1.8 on average, with 16 too high, and several off by over threefold. A magnet counted by a quarter of the sum of its two spins' resistances. Without the 4 pairs that mix most in those samples the mean factor was 1.6. Where two pairs' measurements differ by over 75%, it ordered them rightly 83% of the time. Through a layer of h-BN it was many orders of magnitude under the one measurement, whose transferred sheet may not have been in clean contact. We found no usable measurement for a conducting liner, a residue or a compound's join. As a second code, SIESTA with TBtrans repeated 88 of our smaller junctions in PBEsol, on the same structures and by the same formula. Of those, 53 had a liner or residue, and 81 were drawn at random. It gave no result on 2 more. It hadn't finished 2 more. Our DFT code's whole resistance differed from SIESTA's by a median 1.9%, and by at most 17%.", "adhesion": "Works of adhesion missed our lab check, on 12 similar pairs, nearly all with Cu. Clean cells at 0 K differed from the measurements, most of which were made hot, by 99% of their size on average (10 too high).", "our_tests_of_these_stacks": "In 12 stacks, longer leads with refined k-points moved the resistance by under 4%, but by 9% through graphene. In eight, denser k-points moved the work by under 1%. The structure is far less sure. Nearly tied forms have differed twofold in resistance. In ten such joins a repeat of 1.6 to 2 times the area, with nearly the same amount, changed the resistance by a median 11% and by up to 33%. It changed the work by a median 11% and by up to 43%, except that the weakest join's doubled. Those changes include any misses of the searches. In 12 drawn at random, a search of twice the effort from another seed ended over 0.01 J/m² lower twice and higher twice, by up to 0.09 J/m² (about 4% of a typical work). ", "limits": "A join with foreign atoms is in the lowest form that was found with the conductors' faces free to rearrange, and not as a process would leave it. Leads of one conductor are aligned or twinned, so their clean join has no ordinary grain boundary and little or no resistance, whereas two conductors' has its own. The repeat is too small for wide islands. Semilocal functionals can make an oxide or a halide conduct too well."}, "layers_in_r²SCAN": {"lower Al3Ti": {"crystal": "D022", "surface_cells": 3, "principal_strains_in_the_plane_percent": [0.0, 0.0], "strain_along_the_normal_percent": 0.0}, "O": {"atoms": {"O": 2}, "atoms_per_nm2": 2.4, "range_of_their_heights_A": 0.01}, "upper Al3Ti": {"crystal": "D022", "surface_cells": 3, "principal_strains_in_the_plane_percent": [0.0, 0.0], "strain_along_the_normal_percent": 0.0, "least_angle_between_its_closest_rows_and_those_of_the_crystal_below_deg": 0, "orientation": "the lower lead's"}, "the_conductor's_atoms_at_the_join_beyond_two_perfect_faces": 0}, "resistance": {"by_method": {"r²SCAN": {"specific_resistance_fOhm_m2": 1.09, "conductance_per_fOhm_m2": 0.3304, "perfect_crystal's_ballistic_conductance_per_fOhm_m2": 0.516, "percent_of_channels_reflected": 35.9, "change_in_the_resistance_on_every_other_k_point_percent": -0.7}, "PBEsol": {"specific_resistance_fOhm_m2": 1.09, "conductance_per_fOhm_m2": 0.3291, "perfect_crystal's_ballistic_conductance_per_fOhm_m2": 0.513, "percent_of_channels_reflected": 35.8, "change_in_the_resistance_on_every_other_k_point_percent": -0.8}, "LAK": {"specific_resistance_fOhm_m2": 1.08, "conductance_per_fOhm_m2": 0.3319, "perfect_crystal's_ballistic_conductance_per_fOhm_m2": 0.517, "percent_of_channels_reflected": 35.8, "change_in_the_resistance_on_every_other_k_point_percent": 0.0}}, "range_across_methods_as_percent_of_their_mean": 0.8, "what_it_adds_to_a_via_of_10_by_10_nm_in_r²SCAN_ohm": 10.9}, "adhesion": {"the weakest cut": {"work_of_separation_J_m2": {"r²SCAN": 2.45, "PBEsol": 2.59, "RPBE": 1.99}, "O_atoms_on_each_half": {"lower": 1, "upper": 1}, "outer_layers_of_each_relaxed_half_ending_at_its_face": {"lower": "9 Al + 3 Ti / 9 Al + 3 Ti / 1 O", "upper": "9 Al + 3 Ti / 9 Al + 3 Ti / 1 O"}, "work_functions_of_the_parted_faces_in_r²SCAN_eV": {"lower half": 4.26, "upper half": 4.26}}}, "other_low_forms": [{"r²SCAN_energy_over_the_given_form_J_m2": 0.008, "r²SCAN_specific_resistance_fOhm_m2": 1.09}, {"r²SCAN_energy_over_the_given_form_J_m2": 0.009, "r²SCAN_specific_resistance_fOhm_m2": 1.06}], "with_copper_for_comparison": {"Cu(111) | about 3 O atoms per nm² | Cu(111)": {"specific_resistance_fOhm_m2": {"r²SCAN": 0.345, "PBEsol": 0.337, "LAK": 0.352}, "work_of_separation_J_m2": {"r²SCAN": 2.54, "PBEsol": 2.65, "RPBE": 1.66}}}, "bonds_and_charges_in_r²SCAN": {"O": {"its_atoms": {"O": {"atoms": 2, "mean_hirshfeld_moment_muB": 0.0}}, "their_neighbours": {"O-O": {"shortest_A": 2.48}, "O-Al": {"shortest_A": 1.79, "within_2.24_A": {"for_each_atom": 3.0, "mean_A": 1.84}}, "O-Ti": {"shortest_A": 1.96, "within_2.53_A": {"for_each_atom": 1.0, "mean_A": 1.96}}}, "the_leads'_atoms_that_it_touches_beyond_that_range": {"Al": {"atoms": 5, "mean_hirshfeld_moment_muB": 0.0}, "Ti": {"atoms": 2, "mean_hirshfeld_moment_muB": -0.03}}}, "the leads' deeper relaxed planes": {"lower Al3Ti": {"Al": {"atoms": 18, "mean_hirshfeld_moment_muB": 0.0}, "Ti": {"atoms": 6, "mean_hirshfeld_moment_muB": 0.0}}, "upper Al3Ti": {"Ti": {"atoms": 6, "mean_hirshfeld_moment_muB": 0.0}, "Al": {"atoms": 18, "mean_hirshfeld_moment_muB": 0.0}}}}, "notes": ["From the bottom up, the repeat's layers of atoms around the O are 9 Al + 3 Ti / 9 Al + 3 Ti + 2 O (over 0.7 Å) / 9 Al + 3 Ti / 9 Al + 3 Ti, with 2.4, 2.3 and 2.3 Å between their mean heights. The plane there that the fewest bonds between the leads' atoms cross has 85% as many as in the lower crystal, counting a bond as fading from 2.79 to 3.11 Å.", "r²SCAN found moments of up to 0.7 μB in the stack, 0.7 μB in the lower half and 0.7 μB in the upper half, counting the slab's far faces. The other methods' single points lost them, so those moments may be an artefact of r²SCAN."], "structure": {"about": "The relaxed slab. Its first 24 atoms and its next 24 are perfect crystal, which the lower and the upper lead continue.", "cell_A": [[7.4091, 0.0, 0.0], [-2.9722, 11.0895, 0.0], [0.0, 0.0, 34.0]], "atoms_A": [["Al", 5.18, 0.403, 8.786], ["Al", 1.72, 4.099, 8.786], ["Al", -1.741, 7.796, 8.786], ["Al", 0.233, 9.644, 8.786], ["Al", -0.255, 2.251, 8.786], ["Al", 3.694, 5.947, 8.786], ["Al", 2.463, 1.327, 8.786], ["Al", -0.998, 5.023, 8.786], ["Al", 2.951, 8.72, 8.786], ["Ti", -2.484, 10.568, 8.786], ["Ti", 4.437, 3.175, 8.786], ["Ti", 0.976, 6.871, 8.786], ["Al", 1.221, 8.589, 6.5], ["Al", 0.732, 1.196, 6.5], ["Al", 4.681, 4.893, 6.5], ["Al", -0.754, 6.741, 6.5], ["Al", 3.195, 10.438, 6.5], ["Al", 2.707, 3.045, 6.5], ["Al", -1.497, 9.513, 6.5], ["Al", 5.424, 2.12, 6.5], ["Al", 1.964, 5.817, 6.5], ["Ti", 3.938, 7.665, 6.5], ["Ti", 3.45, 0.272, 6.5], ["Ti", -0.011, 3.969, 6.5], ["Ti", -1.035, 5.046, 24.911], ["Ti", 2.914, 8.742, 24.911], ["Ti", 2.425, 1.349, 24.911], ["Al", 0.939, 6.894, 24.911], ["Al", -2.521, 10.59, 24.911], ["Al", 4.4, 3.197, 24.911], ["Al", 1.682, 4.121, 24.911], ["Al", -1.778, 7.818, 24.911], ["Al", 5.143, 0.425, 24.911], ["Al", 3.657, 5.97, 24.911], ["Al", 0.196, 9.666, 24.911], ["Al", -0.292, 2.273, 24.911], ["Ti", -0.048, 7.948, 27.198], ["Ti", 6.873, 0.555, 27.198], ["Ti", 3.412, 4.252, 27.198], ["Al", 1.926, 9.797, 27.198], ["Al", 1.438, 2.404, 27.198], ["Al", 5.387, 6.1, 27.198], ["Al", 2.669, 7.024, 27.198], ["Al", -0.791, 10.721, 27.198], ["Al", 6.13, 3.328, 27.198], ["Al", 4.644, 8.872, 27.198], ["Al", 4.155, 1.479, 27.198], ["Al", 0.695, 5.176, 27.198], ["Al", 0.529, 9.327, 15.536], ["Al", 0.247, 1.755, 15.71], ["Al", 4.166, 5.366, 15.7], ["Al", -1.293, 7.154, 15.63], ["Al", 5.685, -0.002, 15.73], ["Al", 2.187, 3.568, 15.699], ["Al", -2.049, 10.14, 15.691], ["Al", 4.884, 2.667, 15.696], ["Al", 1.492, 6.265, 15.762], ["Ti", 3.607, 8.16, 15.623], ["Ti", 2.914, 0.851, 15.711], ["Ti", -0.542, 4.424, 15.683], ["Al", -0.259, 6.188, 13.366], ["Al", 3.7, 9.927, 13.338], ["Al", 3.191, 2.529, 13.386], ["Al", 5.175, 4.353, 13.379], ["Al", 1.697, 8.051, 13.295], ["Al", 1.218, 0.691, 13.379], ["Al", 4.434, 7.123, 13.312], ["Al", 0.939, 10.882, 13.333], ["Al", 0.482, 3.438, 13.381], ["Ti", 2.452, 5.303, 13.402], ["Ti", -1.023, 8.99, 13.347], ["Ti", 5.913, 1.578, 13.399], ["Al", 6.17, 3.306, 11.084], ["Al", 2.707, 7.002, 11.061], ["Al", -0.757, 10.713, 11.074], ["Al", 4.186, 1.465, 11.078], ["Al", 0.731, 5.149, 11.081], ["Al", 4.677, 8.85, 11.065], ["Al", 3.45, 4.227, 11.091], ["Al", -0.012, 7.922, 11.063], ["Al", 6.909, 0.543, 11.083], ["Ti", 1.477, 2.384, 11.096], ["Ti", 5.428, 6.065, 11.08], ["Ti", 1.965, 9.78, 11.07], ["Ti", 0.374, 7.388, 18.177], ["Ti", -0.006, 0.085, 18.067], ["Ti", 3.902, 3.722, 18.009], ["Al", 2.508, 9.223, 18.059], ["Al", 1.943, 1.896, 18.032], ["Al", 5.864, 5.532, 17.998], ["Al", 3.167, 6.483, 18.016], ["Al", -0.323, 10.268, 18.068], ["Al", 6.623, 2.793, 18.02], ["Al", 5.119, 8.365, 18.037], ["Al", 4.662, 0.96, 18.025], ["Al", 1.182, 4.64, 18.016], ["Ti", 1.433, 10.305, 20.303], ["Ti", 0.939, 2.933, 20.327], ["Ti", 4.895, 6.632, 20.312], ["Al", 6.368, 1.089, 20.332], ["Al", 2.918, 4.778, 20.318], ["Al", -0.567, 8.499, 20.384], ["Al", 4.153, 9.411, 20.346], ["Al", 3.66, 2.007, 20.319], ["Al", 0.193, 5.681, 20.353], ["Al", 1.678, 0.176, 20.342], ["Al", 5.626, 3.846, 20.319], ["Al", 2.187, 7.545, 20.353], ["Ti", 5.382, 2.144, 22.607], ["Ti", 1.926, 5.833, 22.608], ["Ti", -1.542, 9.542, 22.628], ["Al", -0.053, 3.988, 22.617], ["Al", 3.902, 7.682, 22.621], ["Al", 3.41, 0.295, 22.611], ["Al", 0.688, 1.216, 22.627], ["Al", 4.643, 4.909, 22.614], ["Al", 1.182, 8.606, 22.632], ["Al", 2.673, 3.066, 22.617], ["Al", -0.787, 6.765, 22.631], ["Al", 3.158, 10.462, 22.623], ["O", 0.371, 7.679, 16.23], ["O", 2.186, 9.373, 16.216]]}, "run_times": ["r²SCAN relaxation of a bulk crystal, in our DFT code (4 atoms): 20 s on 16 vCPUs (AMD EPYC).", "r²SCAN relaxation of the bulk crystals on their common plane lattice, in our DFT code (4 atoms): 36 s on 16 vCPUs (AMD EPYC).", "search for the stack's forms with the learned potentials PET-MAD-XS and PET-MAD, 4 runs (122 atoms): 1,247 to 1,930 s each on 16 vCPUs (AMD EPYC, Intel Xeon).", "r²SCAN relaxation of the stack, in our DFT code, 12 runs (122 atoms): 115 to 444 s each on 16 vCPUs (AMD EPYC, Intel Xeon).", "r²SCAN single point, in our DFT code, 3 runs (122 atoms): 1,227 to 2,806 s each on 32 vCPUs (AMD EPYC, Intel Xeon).", "search for the weakest cut with the learned potentials PET-MAD-XS and PET-MAD, 2 runs (122 atoms): 180 to 196 s each on 16 vCPUs (AMD EPYC, Intel Xeon).", "r²SCAN relaxation of one of the parted halves, in our DFT code, 13 runs (60 to 62 atoms): 47 to 327 s each on 16 vCPUs (AMD EPYC, Intel Xeon).", "r²SCAN single point, in our DFT code, 3 runs (61 atoms): 1,467 to 3,280 s each on 16 vCPUs (AMD EPYC 9R45, Intel Xeon).", "PBEsol relaxation of a bulk crystal, in our DFT code (4 atoms): 37 s on 16 vCPUs (Intel Xeon).", "PBEsol single point, in our DFT code, 2 runs (61 atoms): 143 to 370 s each on 16 vCPUs (AMD EPYC 9R45, Intel Xeon).", "RPBE relaxation of a bulk crystal, in our DFT code (4 atoms): 50 s on 16 vCPUs (AMD EPYC).", "RPBE single point, in our DFT code, 2 runs (61 atoms): 161 to 192 s each on 16 vCPUs (AMD EPYC).", "PBEsol single point, in our DFT code (122 atoms): 27 s on one H100.", "RPBE single point, in our DFT code (122 atoms): 27 s on one H100.", "r²SCAN transmission in our DFT code, 3 runs (242 atoms): 93 to 94 s each on one H100.", "PBEsol transmission in our DFT code (242 atoms): 84 s on one H100.", "LAK transmission in our DFT code (242 atoms): 112 s on one H100."]}